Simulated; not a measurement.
{"formula": "La2Ir2In", "space_group": "Immm", "property": "Mössbauer parameters", "of": {"nucleus": "193Ir"}, "method": {"name": "r²SCAN", "program": "dft", "known_error": "These runs use's own PAW data, which differ from the ground state's."}, "notes": ["Spin–orbit coupling is left out, which can move the gradients at and beside Ir and In. In our tests it moved some heavy elements' by next to nothing, and Bi's in Bi₂Se₃ by over half."], "caution": "The crystal's structure or ground state is in some doubt; see the notes after the results.", "structure": {"cell": {"a": 4.462, "b": 6.036, "c": 8.811}, "sites": [["La", "4i", 0, 0, 0.2972], ["Ir", "4g", 0, 0.277, 0], ["In", "2b", 0, 0.5, 0.5]], "relaxed_in": "r²SCAN", "starting_structure": "a calculated one from the Alexandria database"}, "values": {"sites": {"Ir": {"isomer_shift_mm_per_s": 1.29, "quadrupole_splitting_mm_per_s": 4.55, "Vzz_1e21_V_per_m2": 26.8, "asymmetry": 0.8, "Vzz_axis": "along c"}}}, "ground_state": {"method": "r²SCAN", "program": "dft", "energy_above_hull_meV_per_atom": 42, "magnetic_order": "none"}, "notes_on_the_results": {"notes": ["The parameters are for atoms at rest. Velocities are for the γ ray of 73 keV. The splitting has the sign of eQVzz, for the ground level's tabulated quadrupole moment Q of +751 mb (Stone, IAEA, INDC(NDS)-0833, 2021).", "By Löwdin's projections in the DFT code, Ir's d orbitals hold 8.11 electrons, and dxy + dx²−y² − (dxz + dyz)/2 − dz² is −0.10, with z along the axis of Vzz. These counts move charge from anions to cations, so they compare only between sites with like neighbours, and to about 0.03 electron. A positive imbalance makes Vzz more positive, but uneven p orbitals, which aren't counted, often outweigh it.", "The isomer shift is against Ir metal, from the density at the nucleus by a straight line that is fitted to the measured shifts of 7 sites. So few sites make the known error itself unsure, and five of them are complex ions, which we calculated in salts of our own choice.", "The remaining notes are on the crystal's structure and ground state.", "Another structure of this formula, one from Alexandria in space group C2/c, lies 41 meV per atom below the crystal."]}, "run_times": {"this_property": ["r²SCAN single point with electric field gradients (5 atoms, 3,456 k-points): 88 s on 4 vCPUs (Intel Xeon).", "r²SCAN single point with electric field gradients on a coarser k-mesh as a check (5 atoms, 1,600 k-points): 35 s on 4 vCPUs (Intel Xeon).", "r²SCAN single point (5 atoms, 768 k-points): 28 s on 4 vCPUs (Intel Xeon).", "Together these used 10 vCPU-minutes."]}}